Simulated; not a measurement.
{"material": "amorphous HfSiO₄", "defect": "Cd in place of Si", "method": "These results are calculated by density functional theory, in the hybrid HSE06 unless a key names another functional. The film is modelled by 6 periodic cells, with no surface, which were chosen from 8 for a low energy, a wide gap and few dangling bonds. First the learned potential PET-MAD-S 1.6 quenched them from the melt at about 70 K/ps, with springs to keep hot anions from pairing. r²SCAN then aged each by keeping whichever of over 100 local disturbances lowered it, and r²SCAN+rVV10 relaxed it to zero stress. Plain r²SCAN then relaxed its atoms once more. Each site is a random Si atom of a cell. The film only relaxes about the defect, and isn't melted or annealed with it, so an impurity that was there during growth may be bonded otherwise. Our plane-wave PAW DFT code relaxed each charge at fixed volume and spin, first in r²SCAN (500 eV) from distorted starts and from the neighbouring charges' structures, and then in HSE06 (450 eV) from the best of those, at Γ. Spin–orbit coupling and zero-point motion are left out. Charged cells have Kumagai and Oba's correction, and vertical levels that of Gake et al., both in our own code, with the film's dielectric constants from perturbation theory in r²SCAN, at Γ in one to three of its cells. A carrier that is trapped away from the defect gets a point charge of its own, even in a neutral cell. Where such a neutral has one pair and no spin, the defect's point charge is shifted by the dipole of the ions' moves. With a distant carrier the correction is rough, and can be off by more than the error stated below.", "known_error": "In our tests, mostly on vacancies, H and main-group guests in oxides and nitrides, a site's thermodynamic level in HSE06 moved by 0.05 eV in VASP at the same structures (root mean square), by 0.2 in a cell four times as large, and by 0.2 with 60% more starts, which moved a mean of six sites by 0.1. Most hardly moved, and a few by 1 eV or more. Those starts moved HSE06's vertical levels by 0.4 eV, and formation energies in both HSE06 and r²SCAN by 0.2, apart from two sites in Si₃N₄. Where we compared them, HSE06's gaps of such cells lay from about 1.5 eV under measured ones (SiO₂ and AlN) to about 1 over (Nb₂O₅), so whether a level near an edge is in a real film's gap isn't settled.", "check_against_measurements": "In HSE06, eleven vertical levels in amorphous oxides were 0.9 eV from measured absorption, photoemission and detrapping energies (root mean square), which misses our bar of 0.6, though an absorption also has the attraction that these leave out. The error in a change was 1.2 eV, against 2.1 for predicting none. HSE06's thermodynamic levels in two silicate glasses failed against redox potentials in melts: under 80% of pairs were in order, and changes were worse than predicting none. A melt compensates each charge and these cells don't, and the errors follow the defect's charge, by about 1 eV for each unit.", "definitions": "A level is the Fermi level at which two relaxed charges are equal in energy, whatever barrier lies between them. A vertical level keeps the atoms of its first charge, and has no attraction between electron and hole. Each method's edges are its own highest filled and lowest empty levels of the same cell with nothing added. They can be tail states, and they and the film's own traps can lie on the miscoordinated atoms that a fast quench leaves. U is the level at which a charge gains an electron less that at which it loses one. It is given only at sites where every carrier is on or beside the defect, and the spin on the Cd changes in both steps with no bond between anions made or broken, so its mean needn't be the difference of the mean levels. A carrier counts as spread if under about half of it lies in a sphere of 15 atoms' volume. So small a cell can't hold a shallow, hydrogen-like state. A state with no unpaired electron is spin-restricted. Some vertical levels' final states were also tried with two unpaired electrons, of parallel or opposed spins, and the lowest that is on or beside the defect counts. Each method has its own state of each charge, which is the lowest that it found before any correction, except that one with a spread carrier has to be 0.7 eV lower to count, and one with a carrier trapped elsewhere 0.5 eV. Charges that weren't tried can be lower, as the film itself can trap further carriers. A bond is any contact within 0.45 Å of the covalent radii's sum that no third atom bridges at over 80°. But two cations, or two anions, that have two N or O neighbours in common count as bonded only if they share a filled orbital near the gap. Formation energies have the Fermi level at the method's own valence edge, and exchange atoms with hcp Cd and Si. They leave out what the glass itself gained, where undoing the defect shows a gain. If the Cd held all the change, its formal valence would be the charge plus 4.", "charges_tried": ["0", "−1", "−2"], "sites": 6, "levels": [{"charges": "0/−1", "above_valence_edge_in_hse06_ev": {"mean": 2.49, "standard_deviation": 0.18, "sites": 6}, "below_conduction_edge_in_hse06_ev": {"mean": 3.45, "standard_deviation": 0.16, "sites": 6}, "above_valence_edge_by_site_in_hse06_ev": [2.24, 2.65, 2.5, 2.52, 2.72, 2.33], "above_valence_edge_where_all_carriers_are_on_or_beside_the_defect_in_hse06_ev": {"mean": 2.45, "standard_deviation": 0.21, "sites": 4}, "above_valence_edge_in_r2scan_ev": {"mean": 1.49, "standard_deviation": 0.18, "sites": 6}, "notes_on_hse06": ["At 4 of the 6 sites the spin changes on the atoms beside the Cd, and hardly on the Cd itself.", "At 1 of the 6 sites a carrier lies mainly on the film's atoms beyond the defect's first neighbours at charge −1, in a trap that the film has anyway or that the defect made.", "At 1 of the 6 sites a carrier lies mainly on the film's atoms beyond the defect's first neighbours at charge 0, in a trap that the film has anyway or that the defect made."]}, {"charges": "−1/−2", "above_valence_edge_in_hse06_ev": {"mean": 1.95, "standard_deviation": 0.48, "sites": 6}, "below_conduction_edge_in_hse06_ev": {"mean": 3.99, "standard_deviation": 0.51, "sites": 6}, "above_valence_edge_by_site_in_hse06_ev": [2.1, 1.58, 1.61, 2.21, 2.72, 1.47], "above_valence_edge_where_all_carriers_are_on_or_beside_the_defect_in_hse06_ev": {"mean": 2.02, "standard_deviation": 0.5, "sites": 5}, "above_valence_edge_in_r2scan_ev": {"mean": 1.22, "standard_deviation": 0.48, "sites": 6}, "notes_on_hse06": ["At 5 of the 6 sites the spin changes on the atoms beside the Cd, and hardly on the Cd itself.", "At 1 of the 6 sites a carrier lies mainly on the film's atoms beyond the defect's first neighbours at charge −1, in a trap that the film has anyway or that the defect made."]}, {"charges": "0/−2", "above_valence_edge_in_hse06_ev": {"mean": 2.22, "standard_deviation": 0.29, "sites": 6}, "below_conduction_edge_in_hse06_ev": {"mean": 3.72, "standard_deviation": 0.3, "sites": 6}, "above_valence_edge_by_site_in_hse06_ev": [2.17, 2.12, 2.06, 2.36, 2.72, 1.9], "above_valence_edge_where_all_carriers_are_on_or_beside_the_defect_in_hse06_ev": {"mean": 2.25, "standard_deviation": 0.31, "sites": 5}, "above_valence_edge_in_r2scan_ev": {"mean": 1.35, "standard_deviation": 0.27, "sites": 6}, "notes_on_hse06": ["At 1 of the 6 sites a carrier lies mainly on the film's atoms beyond the defect's first neighbours at charge 0, in a trap that the film has anyway or that the defect made."]}], "vertical_levels": [{"from_charge": "0", "to_charge": "−1", "above_valence_edge_in_hse06_ev": {"mean": 5.99, "sites": 1}, "below_conduction_edge_in_hse06_ev": {"mean": 0.02, "sites": 1}, "above_valence_edge_by_site_in_hse06_ev": [null, 5.99, null, null, null, null], "notes_on_hse06": ["At 5 of the 6 sites there is no value, as a carrier lay away from the defect, the orbital nearest the gap wasn't the defect's, the changed state wasn't found on it, or a calculation failed. Any mean leaves such sites out."]}, {"from_charge": "−1", "to_charge": "0", "above_valence_edge_in_hse06_ev": {"mean": 0.18, "standard_deviation": 0.12, "sites": 2}, "below_conduction_edge_in_hse06_ev": {"mean": 5.71, "standard_deviation": 0.07, "sites": 2}, "above_valence_edge_by_site_in_hse06_ev": [null, null, null, null, 0.27, 0.1], "notes_on_hse06": ["At 4 of the 6 sites there is no value, as a carrier lay away from the defect, the orbital nearest the gap wasn't the defect's, the changed state wasn't found on it, or a calculation failed. Any mean leaves such sites out."]}, {"from_charge": "−1", "to_charge": "−2", "above_valence_edge_in_hse06_ev": {"mean": 4.01, "standard_deviation": 0.56, "sites": 5}, "below_conduction_edge_in_hse06_ev": {"mean": 1.92, "standard_deviation": 0.61, "sites": 5}, "above_valence_edge_by_site_in_hse06_ev": [4.0, null, 3.12, 4.13, 4.69, 4.08], "notes_on_hse06": ["At 1 of the 6 sites there is no value, as a carrier lay away from the defect, the orbital nearest the gap wasn't the defect's, the changed state wasn't found on it, or a calculation failed. Any mean leaves such sites out."]}, {"from_charge": "−2", "to_charge": "−1", "above_valence_edge_in_hse06_ev": {"mean": 0.79, "standard_deviation": 0.38, "sites": 4}, "below_conduction_edge_in_hse06_ev": {"mean": 5.15, "standard_deviation": 0.42, "sites": 4}, "above_valence_edge_by_site_in_hse06_ev": [0.71, null, 0.38, 0.79, 1.3, null], "notes_on_hse06": ["At 2 of the 6 sites there is no value, as a carrier lay away from the defect, the orbital nearest the gap wasn't the defect's, the changed state wasn't found on it, or a calculation failed. Any mean leaves such sites out."]}], "states_in_hse06": [{"charge": "0", "sites_by_where_its_carriers_lie": {"on or beside the defect": 5, "some trapped elsewhere in the film": 1}, "sites_where_it_is_the_lowest_of_the_charges_tried_somewhere_in_the_gap": 6, "sites_by_unpaired_electrons": {"0": 6}, "sites_with_a_new_bond_between_anions": {"O–O": 6}, "the_guests_spin_and_bonds_are_of": "the 5 of these sites with no carrier elsewhere", "bonds_of_the_added_Cd": {"O": {"mean_number": 3.8, "mean_length_angstrom": 2.2}}, "formation_energy_in_r2scan_ev": null}, {"charge": "−1", "sites_by_where_its_carriers_lie": {"on or beside the defect": 5, "some trapped elsewhere in the film": 1}, "sites_where_it_is_the_lowest_of_the_charges_tried_somewhere_in_the_gap": 1, "sites_by_unpaired_electrons": {"1": 6}, "sites_by_element_with_most_spin": {"O": 6}, "the_guests_spin_and_bonds_are_of": "the 5 of these sites with no carrier elsewhere", "spin_on_the_added_Cd_where_the_state_has_unpaired_electrons": {"mean": 0.0, "standard_deviation": 0.01, "sites": 5}, "bonds_of_the_added_Cd": {"O": {"mean_number": 3.8, "mean_length_angstrom": 2.19}}, "formation_energy_in_r2scan_ev": null}, {"charge": "−2", "sites_where_it_is_the_lowest_of_the_charges_tried_somewhere_in_the_gap": 6, "sites_by_unpaired_electrons": {"0": 6}, "bonds_of_the_added_Cd": {"O": {"mean_number": 4.7, "mean_length_angstrom": 2.24}}, "formation_energy_in_r2scan_ev": null}], "film": {"cells": 6, "atoms_in_a_cell": {"Hf": 18, "O": 72, "Si": 18}, "atoms_of_all_its_cells_by_number_of_bonds_in_r2scan": {"Hf": {"5": 20, "6": 59, "7": 25, "8": 4}, "O": {"2": 219, "3": 196, "4": 17}, "Si": {"4": 107, "5": 1}}, "density_in_r2scan_rvv10_g_per_cm3": 5.42, "static_dielectric_constant_in_r2scan": 9.19, "electronic_dielectric_constant_in_r2scan": 3.09, "gap_in_hse06_ev": 5.94, "gap_in_r2scan_ev": 4.77, "cells_found_to_trap_one_hole_stably_with_nothing_added_in_hse06": "6 of 6", "level_of_that_hole_above_valence_edge_in_hse06_ev": {"mean": 0.82, "standard_deviation": 0.19, "sites": 6}, "cells_found_to_trap_one_electron_stably_with_nothing_added_in_hse06": "6 of 6", "level_of_that_electron_above_valence_edge_in_hse06_ev": {"mean": 5.36, "standard_deviation": 0.13, "sites": 6}}, "run_times": ["a batch of r²SCAN relaxations in our DFT code, 102 runs (108 atoms): 13 to 806 s each on 16 vCPUs (AMD EPYC, Intel Xeon).", "a batch of HSE06 relaxations in our DFT code, 42 runs (108 atoms): 51 to 1,497 s each on 16 vCPUs (AMD EPYC).", "a batch of HSE06 single points in our DFT code, 6 runs (108 atoms): 103 to 314 s each on 16 vCPUs (AMD EPYC).", "a further r²SCAN relaxation in our DFT code, 4 runs: 52 to 116 s each on 8 vCPUs (Intel Xeon).", "a further HSE06 relaxation in our DFT code, 4 runs: 159 to 304 s each on 8 vCPUs (Intel Xeon).", "a further HSE06 relaxation in our DFT code: 250 s on 16 vCPUs (Intel Xeon).", "a further HSE06 single point in our DFT code, 2 runs (108 atoms): 159 to 178 s each on 8 vCPUs (Intel Xeon)."]}